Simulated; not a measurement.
{"series": "H replaced by I, on Ge(110), with one H on each top Ge atom", "what_changes": "the coverage", "about": "These values are gathered from the members' own records, and the series may have further members that aren't given here. A pair of members is compared in the methods that have both. The methods disagree on it if two put it in opposite orders, each by more than any stated margin, and it's otherwise too close to tell if one is within that margin. Signs are counted likewise. A percentage is null where the mean size is within the margin. Agreement between methods doesn't show that they're right.", "quantities": [{"quantity": "the mean energy of H(surface) + HI(g) → I(surface) + H₂(g), in eV", "methods_and_checks": ["r²SCAN+rVV10, on the lowest structures that a search on learned potentials and DFT's relaxations found. A mean or a change counts from the starting surface. RPBE, rev-vdW-DF2 and HSE06 are single points on the r²SCAN+rVV10 structures and lattice, and of those only rev-vdW-DF2 has dispersion. The cell keeps the untreated lattice, so a modified layer can be strained. Energies have no zero-point, thermal or spin–orbit terms, and none is a barrier. Against measurements, r²SCAN+rVV10 overbound atoms on metals by a mean 12% of their bonds (28% for halogens), where RPBE erred by 5%, and its shifts of levels were off by 38%. Both missed our marks. No binding energy was checked on a semiconductor."], "members": [{"member": "0.7 per nm², or 1/6 for each (1×1) cell of the unreconstructed face", "note": "The added atoms lie on the surface, and break none of its back bonds.", "r²SCAN+rVV10": -1.01, "RPBE": -0.66, "rev-vdW-DF2": -1.01, "HSE06": -0.74}, {"member": "2.2 per nm², or 1/2 for each (1×1) cell of the unreconstructed face", "note": "The added atoms lie on the surface, and break none of its back bonds.", "r²SCAN+rVV10": -1.0, "RPBE": -0.65, "rev-vdW-DF2": -1.01, "HSE06": -0.73}, {"member": "4.4 per nm², or 1 for each (1×1) cell of the unreconstructed face", "note": "The added atoms lie on the surface, and break none of its back bonds.", "r²SCAN+rVV10": -0.92, "RPBE": -0.48, "rev-vdW-DF2": -0.91, "HSE06": -0.62}, {"member": "6.6 per nm², or 3/2 for each (1×1) cell of the unreconstructed face", "note": "Back bonds broken in the cell, besides those of the atoms that were exchanged: 3. Added atoms that lie beneath a neighbour: 0. Atoms other than H, N, O, S and halogens that lie over 1.2 Å from the starting places that they best match: 3 Ge (up to 3.8 Å). New bonds among the surface's own atoms: 3 Ge–Ge.", "r²SCAN+rVV10": -0.77, "RPBE": -0.41, "rev-vdW-DF2": -0.79, "HSE06": -0.49}, {"member": "8.8 per nm², or 2 for each (1×1) cell of the unreconstructed face", "note": "Back bonds broken in the cell, besides those of the atoms that were exchanged: 3. Added atoms that lie beneath a neighbour: 0. Atoms other than H, N, O, S and halogens that lie over 1.2 Å from the starting places that they best match: 6 Ge (up to 4.3 Å; 3 lifted by over 1.5 Å, and at most 1.5). New bonds among the surface's own atoms: 3 Ge–Ge.", "r²SCAN+rVV10": -0.67, "RPBE": -0.23, "rev-vdW-DF2": -0.69, "HSE06": -0.34}], "agreement": {"margin": 0.03, "all methods": {"on_each_member's_sign": {"agree": 5, "disagree": 0}, "on_each_pair's_order": {"agree": 9, "disagree": 0, "too_close_to_tell": 1}}, "RPBE against r²SCAN+rVV10": {"on_each_member's_sign": {"agree": 5, "disagree": 0}, "on_each_pair's_order": {"agree": 9, "disagree": 0, "too_close_to_tell": 1}, "mean_difference": 0.388, "mean_absolute_difference_as_percent_of_the_mean_size": 44.4, "mean_absolute_difference_in_changes_between_members_as_percent_of_their_mean_size": 29.7}, "rev-vdW-DF2 against r²SCAN+rVV10": {"on_each_member's_sign": {"agree": 5, "disagree": 0}, "on_each_pair's_order": {"agree": 9, "disagree": 0, "too_close_to_tell": 1}, "mean_difference": -0.008, "mean_absolute_difference_as_percent_of_the_mean_size": 1.4, "mean_absolute_difference_in_changes_between_members_as_percent_of_their_mean_size": 8.8}, "HSE06 against r²SCAN+rVV10": {"on_each_member's_sign": {"agree": 5, "disagree": 0}, "on_each_pair's_order": {"agree": 9, "disagree": 0, "too_close_to_tell": 1}, "mean_difference": 0.29, "mean_absolute_difference_as_percent_of_the_mean_size": 33.2, "mean_absolute_difference_in_changes_between_members_as_percent_of_their_mean_size": 16.5}}}, {"quantity": "the rise of the vacuum level over the slab's inside, in eV", "methods_and_checks": [{"for": ["0.7 per nm², or 1/6 for each (1×1) cell of the unreconstructed face", "2.2 per nm², or 1/2 for each (1×1) cell of the unreconstructed face", "4.4 per nm², or 1 for each (1×1) cell of the unreconstructed face"], "about": "r²SCAN+rVV10, on the lowest structures that a search on learned potentials and DFT's relaxations found. A mean or a change counts from the starting surface. RPBE, rev-vdW-DF2 and HSE06 are single points on the r²SCAN+rVV10 structures and lattice, and of those only rev-vdW-DF2 has dispersion. The cell keeps the untreated lattice, so a modified layer can be strained. Energies have no zero-point, thermal or spin–orbit terms, and none is a barrier. Against measurements, r²SCAN+rVV10 overbound atoms on metals by a mean 12% of their bonds (28% for halogens), where RPBE erred by 5%, and its shifts of levels were off by 38%. Both missed our marks. No binding energy was checked on a semiconductor."}, {"for": ["6.6 per nm², or 3/2 for each (1×1) cell of the unreconstructed face", "8.8 per nm², or 2 for each (1×1) cell of the unreconstructed face"], "about": "r²SCAN+rVV10, on the lowest structures that a search on learned potentials and DFT's relaxations found. A mean or a change counts from the starting surface. RPBE, rev-vdW-DF2 and HSE06 are single points on the r²SCAN+rVV10 structures and lattice, and of those only rev-vdW-DF2 has dispersion. The cell keeps the untreated lattice, so a modified layer can be strained. Energies have no zero-point, thermal or spin–orbit terms, and none is a barrier. Against measurements, r²SCAN+rVV10 overbound atoms on metals by a mean 12% of their bonds (28% for halogens), where RPBE erred by 5%, and its shifts of levels were off by 38%. Both missed our marks. No binding energy was checked on a semiconductor. A rebuilt layer's shift of levels depends on the structure that its search ended in, which all the methods share. In 76 such layers a second search moved it by a mean 22% (0.24 eV) in r²SCAN+rVV10, and by up to 2 eV, with a change of sign. It moved 78 plain overlayers' shifts by a mean 4%, and seven of those by 0.05 to 0.5 eV."}], "members": [{"member": "0.7 per nm², or 1/6 for each (1×1) cell of the unreconstructed face", "r²SCAN+rVV10": 0.23, "RPBE": 0.22, "rev-vdW-DF2": 0.22, "HSE06": 0.25}, {"member": "2.2 per nm², or 1/2 for each (1×1) cell of the unreconstructed face", "r²SCAN+rVV10": 0.58, "RPBE": 0.55, "rev-vdW-DF2": 0.54, "HSE06": 0.61}, {"member": "4.4 per nm², or 1 for each (1×1) cell of the unreconstructed face", "r²SCAN+rVV10": 0.81, "RPBE": 0.74, "rev-vdW-DF2": 0.75, "HSE06": 0.85}, {"member": "6.6 per nm², or 3/2 for each (1×1) cell of the unreconstructed face", "r²SCAN+rVV10": 0.86, "RPBE": 0.77, "rev-vdW-DF2": 0.77, "HSE06": 0.9}, {"member": "8.8 per nm², or 2 for each (1×1) cell of the unreconstructed face", "r²SCAN+rVV10": 0.98, "RPBE": 0.85, "rev-vdW-DF2": 0.87, "HSE06": 1.03}], "agreement": {"margin": 0.03, "all methods": {"on_each_member's_sign": {"agree": 5, "disagree": 0}, "on_each_pair's_order": {"agree": 9, "disagree": 0, "too_close_to_tell": 1}}, "RPBE against r²SCAN+rVV10": {"on_each_member's_sign": {"agree": 5, "disagree": 0}, "on_each_pair's_order": {"agree": 9, "disagree": 0, "too_close_to_tell": 1}, "mean_difference": -0.066, "mean_absolute_difference_as_percent_of_the_mean_size": 9.5, "mean_absolute_difference_in_changes_between_members_as_percent_of_their_mean_size": 16.9}, "rev-vdW-DF2 against r²SCAN+rVV10": {"on_each_member's_sign": {"agree": 5, "disagree": 0}, "on_each_pair's_order": {"agree": 9, "disagree": 0, "too_close_to_tell": 1}, "mean_difference": -0.062, "mean_absolute_difference_as_percent_of_the_mean_size": 9.0, "mean_absolute_difference_in_changes_between_members_as_percent_of_their_mean_size": 14.0}, "HSE06 against r²SCAN+rVV10": {"on_each_member's_sign": {"agree": 5, "disagree": 0}, "on_each_pair's_order": {"agree": 10, "disagree": 0}, "mean_difference": 0.036, "mean_absolute_difference_as_percent_of_the_mean_size": 5.2, "mean_absolute_difference_in_changes_between_members_as_percent_of_their_mean_size": 3.9}}}, {"quantity": "the energy to take off GeI(g), in eV", "methods_and_checks": ["r²SCAN+rVV10. Each value is one local removal from the lowest structure that a search found, with ligands from within 5 Å. What stays behind was only relaxed, so a value is an upper bound, and can jump by several eV between members with the atom that was within reach and how well its hole heals. All the methods share those structures, so their agreement doesn't make such a jump a trend in etching. None has been checked against a measurement. RPBE, rev-vdW-DF2 and HSE06 are single points on the r²SCAN+rVV10 structures and lattice, and of those only rev-vdW-DF2 has dispersion. The cell keeps the untreated lattice, so a modified layer can be strained. Energies have no zero-point, thermal or spin–orbit terms, and none is a barrier."], "members": [{"member": "0.7 per nm², or 1/6 for each (1×1) cell of the unreconstructed face", "note": "Bonds cut: 3 Ge–Ge. It had 1 of its 1 ligand already. Its own record lists a doubt.", "r²SCAN+rVV10": 4.7, "RPBE": 3.13, "rev-vdW-DF2": 3.93, "HSE06": 4.35}, {"member": "2.2 per nm², or 1/2 for each (1×1) cell of the unreconstructed face", "note": "Bonds cut: 3 Ge–Ge. It had 1 of its 1 ligand already. Its own record lists a doubt.", "r²SCAN+rVV10": 4.62, "RPBE": 2.99, "rev-vdW-DF2": 3.85, "HSE06": 4.23}, {"member": "4.4 per nm², or 1 for each (1×1) cell of the unreconstructed face", "note": "Bonds cut: 3 Ge–Ge. It had 1 of its 1 ligand already. Its own record lists a doubt.", "r²SCAN+rVV10": 4.31, "RPBE": 2.41, "rev-vdW-DF2": 3.48, "HSE06": 3.85}, {"member": "6.6 per nm², or 3/2 for each (1×1) cell of the unreconstructed face", "note": "Bonds cut: 3 Ge–Ge. It had 1 of its 1 ligand already. Its own record lists a doubt.", "r²SCAN+rVV10": 4.31, "RPBE": 2.6, "rev-vdW-DF2": 3.6, "HSE06": 3.84}, {"member": "8.8 per nm², or 2 for each (1×1) cell of the unreconstructed face", "note": "Bonds cut: 3 Ge–Ge. It had 1 of its 1 ligand already. Its own record lists a doubt.", "r²SCAN+rVV10": 3.67, "RPBE": 1.5, "rev-vdW-DF2": 2.78, "HSE06": 3.16}], "agreement": {"margin": 0.03, "all methods": {"on_each_member's_sign": {"agree": 5, "disagree": 0}, "on_each_pair's_order": {"agree": 9, "disagree": 0, "too_close_to_tell": 1}}, "RPBE against r²SCAN+rVV10": {"on_each_member's_sign": {"agree": 5, "disagree": 0}, "on_each_pair's_order": {"agree": 9, "disagree": 0, "too_close_to_tell": 1}, "mean_difference": -1.8, "mean_absolute_difference_as_percent_of_the_mean_size": 41.6, "mean_absolute_difference_in_changes_between_members_as_percent_of_their_mean_size": 62.0}, "rev-vdW-DF2 against r²SCAN+rVV10": {"on_each_member's_sign": {"agree": 5, "disagree": 0}, "on_each_pair's_order": {"agree": 9, "disagree": 0, "too_close_to_tell": 1}, "mean_difference": -0.794, "mean_absolute_difference_as_percent_of_the_mean_size": 18.4, "mean_absolute_difference_in_changes_between_members_as_percent_of_their_mean_size": 17.7}, "HSE06 against r²SCAN+rVV10": {"on_each_member's_sign": {"agree": 5, "disagree": 0}, "on_each_pair's_order": {"agree": 9, "disagree": 0, "too_close_to_tell": 1}, "mean_difference": -0.436, "mean_absolute_difference_as_percent_of_the_mean_size": 10.1, "mean_absolute_difference_in_changes_between_members_as_percent_of_their_mean_size": 16.9}}}, {"quantity": "the energy to take off GeI₂(g), in eV", "methods_and_checks": ["r²SCAN+rVV10. Each value is one local removal from the lowest structure that a search found, with ligands from within 5 Å. What stays behind was only relaxed, so a value is an upper bound, and can jump by several eV between members with the atom that was within reach and how well its hole heals. All the methods share those structures, so their agreement doesn't make such a jump a trend in etching. None has been checked against a measurement. RPBE, rev-vdW-DF2 and HSE06 are single points on the r²SCAN+rVV10 structures and lattice, and of those only rev-vdW-DF2 has dispersion. The cell keeps the untreated lattice, so a modified layer can be strained. Energies have no zero-point, thermal or spin–orbit terms, and none is a barrier."], "members": [{"member": "2.2 per nm², or 1/2 for each (1×1) cell of the unreconstructed face", "note": "Bonds cut: 3 Ge–Ge, 1 Ge–H and 2 Ge–I. It had none of its 2 ligands, and took 2 from other atoms. Its own record lists a doubt.", "r²SCAN+rVV10": 4.44, "RPBE": 2.37, "rev-vdW-DF2": 3.45, "HSE06": 3.82}, {"member": "4.4 per nm², or 1 for each (1×1) cell of the unreconstructed face", "note": "Bonds cut: 3 Ge–Ge and 1 Ge–I. It had 1 of its 2 ligands, and took 1 from other atoms.", "r²SCAN+rVV10": 3.42, "RPBE": 1.03, "rev-vdW-DF2": 2.42, "HSE06": 2.63}, {"member": "6.6 per nm², or 3/2 for each (1×1) cell of the unreconstructed face", "note": "Bonds cut: 3 Ge–Ge and 1 Ge–I. It had 1 of its 2 ligands, and took 1 from other atoms. Its own record lists a doubt.", "r²SCAN+rVV10": 3.27, "RPBE": 0.71, "rev-vdW-DF2": 2.27, "HSE06": 2.5}, {"member": "8.8 per nm², or 2 for each (1×1) cell of the unreconstructed face", "note": "Bonds cut: 1 Ge–I and 3 Ge–Ge. It had 1 of its 2 ligands, and took 1 from other atoms.", "r²SCAN+rVV10": 1.98, "RPBE": -0.53, "rev-vdW-DF2": 1.14, "HSE06": 1.05}], "agreement": {"margin": 0.03, "all methods": {"on_each_member's_sign": {"agree": 3, "disagree": 1}, "on_each_pair's_order": {"agree": 6, "disagree": 0}}, "RPBE against r²SCAN+rVV10": {"on_each_member's_sign": {"agree": 3, "disagree": 1}, "on_each_pair's_order": {"agree": 6, "disagree": 0}, "mean_difference": -2.38, "mean_absolute_difference_as_percent_of_the_mean_size": 72.7, "mean_absolute_difference_in_changes_between_members_as_percent_of_their_mean_size": 21.1}, "rev-vdW-DF2 against r²SCAN+rVV10": {"on_each_member's_sign": {"agree": 4, "disagree": 0}, "on_each_pair's_order": {"agree": 6, "disagree": 0}, "mean_difference": -0.958, "mean_absolute_difference_as_percent_of_the_mean_size": 29.2, "mean_absolute_difference_in_changes_between_members_as_percent_of_their_mean_size": 6.5}, "HSE06 against r²SCAN+rVV10": {"on_each_member's_sign": {"agree": 4, "disagree": 0}, "on_each_pair's_order": {"agree": 6, "disagree": 0}, "mean_difference": -0.778, "mean_absolute_difference_as_percent_of_the_mean_size": 23.7, "mean_absolute_difference_in_changes_between_members_as_percent_of_their_mean_size": 12.6}}}, {"quantity": "the energy to take off GeI₄(g), in eV", "methods_and_checks": ["r²SCAN+rVV10. Each value is one local removal from the lowest structure that a search found, with ligands from within 5 Å. What stays behind was only relaxed, so a value is an upper bound, and can jump by several eV between members with the atom that was within reach and how well its hole heals. All the methods share those structures, so their agreement doesn't make such a jump a trend in etching. None has been checked against a measurement. RPBE, rev-vdW-DF2 and HSE06 are single points on the r²SCAN+rVV10 structures and lattice, and of those only rev-vdW-DF2 has dispersion. The cell keeps the untreated lattice, so a modified layer can be strained. Energies have no zero-point, thermal or spin–orbit terms, and none is a barrier."], "members": [{"member": "4.4 per nm², or 1 for each (1×1) cell of the unreconstructed face", "note": "Bonds cut: 3 Ge–I and 3 Ge–Ge. It had 1 of its 4 ligands, and took 3 from other atoms.", "r²SCAN+rVV10": 5.05, "RPBE": 1.88, "rev-vdW-DF2": 3.89, "HSE06": 3.97}, {"member": "6.6 per nm², or 3/2 for each (1×1) cell of the unreconstructed face", "note": "Bonds cut: 3 Ge–Ge and 3 Ge–I. It had 1 of its 4 ligands, and took 3 from other atoms. Its own record lists a doubt.", "r²SCAN+rVV10": 4.39, "RPBE": 1.19, "rev-vdW-DF2": 3.37, "HSE06": 3.18}, {"member": "8.8 per nm², or 2 for each (1×1) cell of the unreconstructed face", "note": "Bonds cut: 3 Ge–I and 3 Ge–Ge. It had 1 of its 4 ligands, and took 3 from other atoms. Its own record lists a doubt.", "r²SCAN+rVV10": 3.05, "RPBE": -0.71, "rev-vdW-DF2": 1.9, "HSE06": 1.64}], "agreement": {"margin": 0.03, "all methods": {"on_each_member's_sign": {"agree": 2, "disagree": 1}, "on_each_pair's_order": {"agree": 3, "disagree": 0}}, "RPBE against r²SCAN+rVV10": {"on_each_member's_sign": {"agree": 2, "disagree": 1}, "on_each_pair's_order": {"agree": 3, "disagree": 0}, "mean_difference": -3.38, "mean_absolute_difference_as_percent_of_the_mean_size": 81.1, "mean_absolute_difference_in_changes_between_members_as_percent_of_their_mean_size": 29.5}, "rev-vdW-DF2 against r²SCAN+rVV10": {"on_each_member's_sign": {"agree": 3, "disagree": 0}, "on_each_pair's_order": {"agree": 3, "disagree": 0}, "mean_difference": -1.11, "mean_absolute_difference_as_percent_of_the_mean_size": 26.7, "mean_absolute_difference_in_changes_between_members_as_percent_of_their_mean_size": 7.0}, "HSE06 against r²SCAN+rVV10": {"on_each_member's_sign": {"agree": 3, "disagree": 0}, "on_each_pair's_order": {"agree": 3, "disagree": 0}, "mean_difference": -1.23, "mean_absolute_difference_as_percent_of_the_mean_size": 29.6, "mean_absolute_difference_in_changes_between_members_as_percent_of_their_mean_size": 16.5}}}]}